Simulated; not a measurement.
{"material": "amorphous P₁₄Se₈₆", "family": "infrared chalcogenide glasses", "design": {"base": "Se", "second": "P", "second_percent": 14, "third": null, "third_percent": 0, "fourth": null, "fourth_percent": 0}, "nominal_atomic_percent": {"P": 14.0, "Se": 86.0}, "method": "One cell of this glass, which learned potentials quenched from the melt and DFT then relaxed. One cell's values scatter about the glass's. The melts were cooled under a load, which was chosen to bring six trial glasses near their measured densities. So fast a quench leaves more disorder than a real glass has, and the composition may really crystallise or unmix. The cells were relaxed in r²SCAN+rVV10 at one k-point, without spin, first by VASP and then more tightly by our DFT code, which moved this cell's atoms by up to 0.58 Å. The density, the neighbours, the spectrum and HSE06's levels are our DFT code's, of the cells as it left them. The moduli, the formation energy and any dielectric constant are VASP's, of the cells as VASP had left them. A cell counts as relaxed if no force is over 0.15 eV/Å. A learned potential proposes how the ions follow a strain or a field, and directions in which it slides are pinned. That can leave one cell's modulus a fifth too high. The moduli are Voigt's averages, an upper bound. Neighbours are counted within 0.4 Å of the sum of their covalent radii but not across four-membered rings, and their means are over the atoms. The mean bond length averages each kind of bond's median. The formation energy is from the elements' crystals and molecules, whose runs had their own cutoff and k-meshes, with no correction. The electrons' responses are plain r²SCAN's. The spectrum is our DFT code's, of independent electrons on a 2×2×2 mesh, with the empty bands raised by HSE06's shift. Tauc's line is fitted where α is 100,000 to 400,000 per cm. The index is at 1550 nm, from that spectrum alone. The index leaves out the defects' absorption, below the Tauc gap or under 0.25 eV in r²SCAN. From that cut up to the foot of the range of Tauc's fit, or to 0.2 eV above the cut if that is higher, ε₂ is capped by a curve of Tauc's form, (1 − cut/E)², which is scaled to meet the spectrum there, so that ε₂ falls to zero with no step. That shape is a choice. The cut, and the share of ε₂ that the cap keeps, are the whole glass's. A nearly gapless cell's index can be a fifth from the others'. In plain r²SCAN this cell's gap is 0.30 eV at Γ, but 0.15 eV on the spectrum's mesh, so a gap at Γ overstates its band gap.", "check_against_measurements": {"summary": "Against measurements on chalcogenide films and glasses, this method's mean error, and its root-mean-square error in a change, were: density 3% low and 4% (32 cases, and 1 with no value); Young's modulus 14% low and 20% (32 cases); index 7% high and 11% (18 cases); dielectric constant κ 4% high and 24% (8 cases, and 2 with no value); Tauc gap 22% low and 29% (27 cases). Over amorphous materials of all sorts, they were 1% high and 2% for 50 bond lengths, and 1% high and 13% for 53 coordination numbers. Between like materials the Tauc gap did no better than predicting no change. There were too few cases to judge dielectric constant κ. No formation energy or thermal conductivity was compared. The check didn't have the cap on the spectrum, or our DFT code's relaxation, spectra and levels, so the errors with those are untested.", "properties": {"density": {"bar": "met", "least_change_taken_as_resolved": "10%"}, "Young's modulus": {"bar": "missed, with an error in a change of 20%, against a bar of 13% and 44% for predicting no change", "least_change_taken_as_resolved": "22%"}, "refractive index": {"bar": "missed, with an error in a change of 11%, against a bar of 3.5% and 22% for predicting no change", "least_change_taken_as_resolved": "13%"}, "mean bond length": {"bar": "missed, with an error in a change of 2.7% among films, against a bar of 2% and 22% for predicting no change", "least_change_taken_as_resolved": "4%"}, "mean coordination number": {"bar": "missed, with an error in a change of 13% (15% among films), against a bar of 10% and 69% for predicting no change", "least_change_taken_as_resolved": "17%"}}, "failed": {"Tauc gap, between like materials": "an error in a change of 29%, against a bar of 9% and 24% for predicting no change"}}, "atoms_in_the_cell": {"P": 14, "Se": 86}, "density_g_per_cm3": 4.11, "mean_coordination": 2.16, "mean_bond_length_angstrom": 2.332, "formation_energy_ev_per_atom": 0.07, "refractive_index": 2.807, "tauc_gap_ev": 1.317, "hse06_gap_between_levels_at_gamma_ev": 0.528, "failures": ["It gave no elastic constants. The learned potential, which proposes the ions' moves, kept sliding into other minima.", "It gave no response to a field. As VASP had left it, its ε∞ was very uneven or far too large, as a level in the gap can make it, and is left out."], "structure_from_the_learned_potential": {"cubic_cell_side_angstrom": 14.432, "positions_angstrom": {"P": [[0.784, 12.686, 9.54], [10.675, 4.154, 7.052], [10.893, 6.559, 13.927], [10.919, 4.473, 9.39], [12.654, 9.219, 12.048], [14.414, 3.179, 14.372], [12.685, 3.857, 13.026], [11.38, 3.54, 1.605], [7.124, 0.503, 1.927], [9.354, 11.673, 0.685], [8.269, 8.573, 12.673], [2.467, 3.701, 4.282], [7.976, 8.528, 6.437], [2.732, 3.253, 8.881]], "Se": [[13.663, 8.103, 3.17], [1.085, 4.467, 7.863], [7.718, 2.68, 1.579], [10.889, 2.781, 13.98], [13.25, 12.46, 0.382], [1.642, 8.693, 12.051], [9.849, 13.827, 0.536], [10.187, 1.947, 6.649], [10.9, 8.436, 10.827], [12.833, 7.833, 13.888], [5.818, 2.447, 8.713], [4.947, 7.079, 5.367], [8.596, 8.082, 4.228], [2.949, 8.48, 8.254], [2.629, 12.709, 3.504], [6.62, 9.871, 13.595], [7.265, 2.295, 5.277], [4.547, 14.275, 13.977], [2.186, 9.5, 1.61], [12.306, 0.917, 6.916], [12.044, 13.458, 2.139], [5.66, 12.829, 10.505], [10.297, 2.663, 3.192], [6.201, 9.954, 6.38], [13.131, 8.816, 7.167], [3.092, 13.846, 5.488], [11.093, 7.897, 6.792], [5.957, 6.778, 14.361], [4.099, 7.064, 12.96], [0.744, 9.835, 3.507], [4.826, 3.264, 4.702], [11.049, 2.395, 10.392], [11.198, 5.836, 1.68], [9.537, 10.197, 11.745], [0.947, 3.216, 5.894], [7.163, 0.25, 4.23], [4.806, 0.748, 1.685], [7.628, 12.003, 13.652], [13.81, 13.37, 3.935], [9.628, 9.792, 7.307], [5.69, 3.741, 10.674], [4.238, 9.538, 2.658], [13.073, 10.802, 5.607], [4.072, 6.601, 9.291], [2.024, 3.77, 10.958], [13.115, 11.723, 9.602], [3.94, 2.767, 11.916], [7.717, 1.1, 9.226], [5.243, 7.718, 10.939], [13.21, 2.463, 11.272], [14.265, 8.431, 10.579], [11.211, 10.42, 4.371], [1.197, 11.514, 7.586], [13.544, 2.925, 2.027], [11.054, 13.596, 12.148], [7.285, 11.523, 9.464], [11.931, 9.392, 2.289], [2.049, 12.361, 12.454], [8.287, 6.384, 8.404], [2.949, 10.513, 11.338], [13.153, 14.107, 13.163], [3.395, 12.121, 7.047], [5.822, 3.138, 0.126], [7.12, 11.986, 7.16], [11.713, 13.577, 9.841], [9.301, 8.038, 0.232], [2.696, 5.266, 1.13], [1.332, 1.627, 13.894], [8.364, 11.699, 2.806], [7.026, 0.184, 11.229], [8.529, 4.863, 6.607], [0.782, 5.321, 14.258], [7.411, 9.547, 2.873], [13.438, 1.037, 4.827], [1.959, 2.027, 3.045], [12.52, 5.77, 9.817], [12.279, 5.017, 6.019], [7.008, 4.879, 13.502], [8.844, 4.843, 10.172], [3.285, 12.289, 0.035], [5.135, 4.916, 6.351], [0.248, 0.408, 8.934], [1.944, 5.756, 3.301], [2.778, 7.622, 6.091], [2.531, 1.02, 8.547], [4.732, 11.89, 2.81]]}}, "structure_relaxed_by_dft": {"cubic_cell_side_angstrom": 14.292, "positions_angstrom": {"P": [[0.405, 12.408, 9.448], [10.166, 4.35, 7.066], [10.748, 6.495, 13.535], [10.428, 4.605, 9.409], [12.548, 9.036, 11.772], [14.228, 2.994, 14.174], [12.447, 3.715, 12.923], [11.258, 3.487, 1.527], [7.463, 0.789, 2.178], [9.647, 11.599, 1.386], [8.21, 8.849, 12.548], [2.37, 3.295, 4.236], [8.037, 8.664, 6.422], [2.301, 3.03, 8.827]], "Se": [[13.7, 7.616, 2.863], [0.577, 4.045, 7.717], [7.723, 3.051, 1.891], [10.729, 2.503, 13.855], [12.77, 11.81, 13.644], [1.677, 8.894, 11.875], [10.57, 13.66, 1.633], [9.773, 2.163, 6.546], [10.74, 8.357, 10.553], [12.863, 7.432, 13.418], [5.352, 2.329, 8.809], [4.746, 6.964, 5.544], [8.505, 7.809, 4.342], [2.883, 8.332, 8.452], [2.724, 12.327, 3.825], [6.907, 10.335, 13.727], [7.233, 2.438, 5.661], [4.857, 14.286, 13.994], [2.474, 9.047, 1.322], [12.342, 1.907, 6.552], [12.829, 12.936, 1.384], [6.001, 12.543, 10.621], [10.224, 2.85, 3.29], [6.097, 9.868, 6.434], [13.268, 8.607, 6.995], [3.298, 13.513, 5.738], [11.274, 7.908, 6.349], [6.044, 6.969, 0.047], [4.21, 7.319, 12.919], [1.149, 9.053, 3.335], [4.549, 3.065, 5.007], [10.673, 2.426, 10.209], [10.854, 5.73, 1.444], [9.574, 10.315, 11.476], [0.686, 2.783, 5.703], [7.379, 0.434, 4.493], [5.154, 0.698, 1.945], [8.233, 12.26, 13.98], [13.774, 13.354, 4.541], [9.692, 9.994, 7.014], [5.312, 3.654, 10.765], [4.45, 9.308, 2.533], [13.112, 11.012, 5.317], [3.992, 6.42, 9.442], [1.644, 3.824, 10.858], [12.612, 11.375, 9.202], [3.487, 2.79, 11.973], [7.479, 1.257, 9.127], [5.397, 7.619, 10.836], [12.878, 2.514, 10.983], [14.229, 8.465, 10.296], [11.416, 10.24, 3.951], [1.181, 11.242, 7.608], [13.384, 2.855, 2.026], [10.649, 13.643, 11.246], [7.569, 11.479, 9.267], [12.227, 9.212, 1.959], [2.248, 12.602, 12.208], [8.115, 6.955, 8.177], [3.008, 10.669, 11.119], [12.76, 13.724, 12.222], [3.438, 11.878, 7.43], [5.853, 3.292, 0.304], [6.917, 11.995, 7.018], [11.226, 13.213, 8.93], [9.517, 8.247, 0.065], [2.859, 4.746, 1.023], [1.133, 1.332, 13.698], [8.288, 11.59, 3.234], [7.161, 0.241, 11.182], [8.098, 5.188, 6.597], [0.906, 5.071, 14.06], [7.49, 9.4, 2.932], [11.954, 0.396, 4.776], [1.904, 1.671, 2.943], [12.139, 5.825, 9.706], [11.886, 5.097, 6.022], [6.99, 5.005, 13.467], [8.469, 5.14, 10.179], [3.406, 12.368, 14.27], [4.602, 4.821, 6.6], [14.12, 0.183, 8.618], [2.245, 5.361, 3.202], [2.627, 7.708, 6.212], [2.17, 0.787, 8.709], [4.72, 11.66, 2.755]]}}, "structure_as_vasp_had_left_it": {"cubic_cell_side_angstrom": 14.312, "positions_angstrom": {"P": [[0.465, 12.44, 9.497], [10.202, 4.26, 7.024], [10.858, 6.492, 13.617], [10.558, 4.526, 9.355], [12.646, 9.116, 11.816], [14.311, 3.013, 14.207], [12.566, 3.742, 12.914], [11.33, 3.487, 1.513], [7.358, 0.782, 2.096], [9.496, 11.543, 1.15], [8.269, 8.715, 12.517], [2.365, 3.366, 4.247], [7.965, 8.528, 6.471], [2.316, 3.064, 8.847]], "Se": [[13.7, 7.964, 3.028], [0.561, 4.031, 7.75], [7.758, 3.026, 1.81], [10.781, 2.607, 13.816], [12.85, 11.863, 13.806], [1.705, 8.819, 11.911], [10.268, 13.664, 1.378], [9.82, 2.07, 6.497], [10.829, 8.438, 10.628], [12.876, 7.626, 13.583], [5.376, 2.334, 8.773], [4.769, 6.983, 5.495], [8.513, 7.775, 4.352], [2.849, 8.324, 8.37], [2.815, 12.542, 3.825], [6.806, 10.099, 13.637], [7.253, 2.322, 5.644], [4.835, 0.019, 13.985], [2.378, 9.371, 1.352], [12.386, 1.842, 6.533], [12.568, 13.049, 1.47], [5.97, 12.622, 10.651], [10.274, 2.8, 3.232], [6.087, 9.821, 6.47], [13.186, 8.64, 7.078], [3.371, 13.59, 5.831], [11.207, 8.01, 6.336], [6.028, 6.952, 14.265], [4.144, 7.177, 12.89], [0.992, 9.625, 3.293], [4.569, 3.11, 4.933], [10.782, 2.376, 10.229], [11.083, 5.757, 1.496], [9.626, 10.313, 11.629], [0.718, 2.795, 5.718], [7.48, 0.373, 4.372], [5.053, 0.847, 1.872], [7.999, 12.121, 13.809], [13.917, 13.338, 4.618], [9.614, 9.887, 7.121], [5.358, 3.682, 10.716], [4.37, 9.414, 2.57], [13.092, 11.052, 5.413], [3.999, 6.417, 9.349], [1.684, 3.876, 10.882], [12.689, 11.41, 9.29], [3.548, 2.842, 11.967], [7.5, 1.242, 9.079], [5.311, 7.62, 10.819], [12.989, 2.485, 11.005], [14.268, 8.426, 10.338], [11.312, 10.444, 4.088], [1.194, 11.266, 7.64], [13.442, 2.816, 2.016], [10.753, 13.649, 11.407], [7.525, 11.447, 9.368], [12.044, 9.314, 2.081], [2.254, 12.515, 12.308], [8.152, 6.749, 8.317], [3.035, 10.613, 11.182], [12.893, 13.721, 12.328], [3.456, 11.874, 7.434], [5.891, 3.317, 0.226], [6.974, 11.92, 7.093], [11.272, 13.226, 9.075], [9.414, 8.082, 0.104], [2.832, 4.935, 1.1], [1.246, 1.39, 13.72], [8.208, 11.473, 3.049], [7.209, 0.268, 11.156], [8.091, 5.041, 6.666], [0.889, 5.131, 14.12], [7.416, 9.26, 2.913], [12.105, 0.385, 4.705], [1.917, 1.761, 2.925], [12.227, 5.786, 9.635], [11.878, 5.051, 5.979], [7.053, 5.014, 13.411], [8.589, 5.037, 10.192], [3.487, 12.351, 0.023], [4.671, 4.84, 6.556], [14.205, 0.191, 8.676], [2.112, 5.453, 3.272], [2.621, 7.678, 6.139], [2.227, 0.815, 8.785], [4.805, 11.736, 2.846]]}}, "run_times": ["melt and quench on a learned NEP in LAMMPS, and an anneal on PET-MAD-S 1.6, 6 runs (100 atoms): 734 to 847 s each on 4 vCPUs (AMD EPYC, Intel Xeon).", "r²SCAN+rVV10 relaxation in our DFT code, 6 runs (100 atoms): 146 to 280 s each on 8 vCPUs (AMD EPYC).", "r²SCAN optical spectrum and HSE06 levels in our DFT code, 6 runs (100 atoms): 108 to 188 s each on 16 vCPUs (AMD EPYC)."]}